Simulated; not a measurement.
{"formula": "La5Al2As", "space_group": "I4/mcm", "property": "relaxed structure and formation energy", "method": {"name": "r²SCAN", "program": "dft", "known_error": "On alloys and other crystals with few anions or none in our tests, it missed measured formation enthalpies by 0.05 eV per atom and volumes by 1.5% on average. Its competing phases and elements may have used any of our builds. Put on one zero, their energies agreed within 0.13 meV per atom in nine of ten, but about one magnetic run in fifty ended in another state."}, "notes": ["A learned potential took the relaxation's first steps, and DFT finished it. No distortion of lower symmetry was looked for, except any that an order of spins or orbitals brings, so the crystal may be unstable against one.", "The hull is built from a list of measured and predicted phases of these elements, in the same method. Most of those were relaxed by a learned potential and then loosely by DFT, which in a few left the potential's cell as it was.", "The states at the Fermi level are averaged over about 0.1 eV.", "A label such as La1 counts that element's sites, in the structure's order.", "The formation energy is relative to double hcp La, fcc Al and black As (not its usual form).", "Our list of phases has no other structure of this formula, so none was compared."], "caution": "Some of these results are doubtful; see the notes after them.", "values": {"formation_energy_eV_per_atom": -0.63, "energy_above_hull_meV_per_atom": 76, "cohesive_energy_eV_per_atom": 4.34, "band_gap_eV": 0.0, "states_at_fermi_level_per_eV_per_atom": 0.88, "unenhanced_sommerfeld_coefficient_mJ_per_K2_per_mol_of_atoms": 2.08, "density_g_per_cm3": 5.79, "volume_Å3_per_atom": 29.52, "magnetic_order": "ferromagnetic", "kind_of_order_is_decided_in_this_method": false, "net_moment_μB_per_formula_unit": 0.25, "dimensions_of_bonding": 3, "is_polar": false, "nearest_neighbours_Å": {"Al–Al": 2.89, "La–La": 3.1, "La–As": 3.2}, "neighbours": {"La1": "2 As at 3.20 Å, 4 Al at 3.43 Å and 8 La at 3.74 Å", "La2": "6 La (1 at 3.10 and 5 at 3.74 to 3.95 Å), 3 Al (1 at 3.21 and 2 at 3.22 Å) and 2 As at 3.41 Å", "Al": "1 Al at 2.89 Å and 8 La (2 at 3.21, 4 at 3.22 and 2 at 3.43 Å)", "As": "10 La (2 at 3.20 and 8 at 3.41 Å)"}, "lowest_mixture_of_other_formulas": [{"formula": "La3Al", "space_group": "P6_3/mmc", "share_of_atoms": 0.5, "formation_energy_eV_per_atom": -0.259, "structure_is_from": "the Materials Project"}, {"formula": "LaAl", "space_group": "Cmcm", "share_of_atoms": 0.25, "formation_energy_eV_per_atom": -0.466, "structure_is_from": "the Materials Project"}, {"formula": "LaAs", "space_group": "Fm-3m", "share_of_atoms": 0.25, "formation_energy_eV_per_atom": -1.838, "structure_is_from": "the Materials Project"}], "energy_above_that_mixture_meV_per_atom": 76}, "structure": {"cell": {"a": 8.584, "c": 12.818}, "sites": [["La", "4c", 0, 0, 0], ["La", "16l", 0.172, 0.672, 0.1542], ["Al", "8h", 0.3809, 0.8809, 0], ["As", "4a", 0, 0, 0.25]], "relaxed_in": "r²SCAN", "before_relaxation": {"source": "a guess, made by putting other elements into a known structure and scaling its cell", "space_group": "I4/mcm", "cell": {"a": 8.418, "c": 13.157}, "sites": [["La", "4c", 0, 0, 0], ["La", "16l", 0.1724, 0.6724, 0.1502], ["Al", "8h", 0.381, 0.881, 0], ["As", "4a", 0, 0, 0.25]]}}, "notes_on_the_results": {"notes": ["The magnetic order is undecided, since the lowest states are too close to rank with confidence. DFT often gives a metal weak moments that the real one lacks, so this one's may not be real."]}, "run_times": {"relaxation_and_ground_state": ["The learned potential PET-MAD, first guess at the structure, which DFT may not use (16 atoms): 13 s on 4 vCPUs (AMD EPYC).", "r²SCAN single point, 3 runs (16 atoms): from 13 s (5×5×5 k-mesh, light settings) to 30 s (200 k-points) on 4 vCPUs (AMD EPYC), summing to 69 s.", "r²SCAN single point, 8 runs (spin-polarised): from 15 s to 57 s (both of those: 16 atoms, 5×5×5 k-mesh, light settings) on 16 vCPUs, summing to 3.9 min.", "r²SCAN relaxation, 2 runs (16 atoms): 15 s (200 k-points, 5 steps) and 77 s (5×5×5 k-mesh, spin-polarised, 7 steps) on 16 vCPUs (AMD EPYC).", "r²SCAN single point with band energies (16 atoms, 200 k-points, bands at 61 k-points, spin-polarised): 50 s on 16 vCPUs (AMD EPYC).", "Together these used 1.8 vCPU-hours."]}}